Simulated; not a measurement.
{"formula": "K2Nb3Cl9", "space_group": "C2/m", "property": "Bader charges", "method": {"name": "r²SCAN+rVV10, with Bader's analysis of the density", "program": "our DFT code", "known_error": "In our tests on over 100 crystals, our DFT code's and VASP's mean charges of an element differed by 0.01 e in the median, and by about 0.3 e at most, in perchlorates, where our DFT code's match a calculation with all the electrons."}, "notes": ["Sites are numbered by element in the order of the structure's list, and are given only where an element's atoms differ by 0.05 e or more.", "A Bader charge is not an oxidation state: in a salt it's usually smaller, and in an alloy it also counts how the atoms share the space.", "Our own script averages the atoms' charges, and gives any maximum of the density on a bond between two like atoms of a non-metal or metalloid to those atoms.", "The remaining notes are on the crystal's structure and ground state.", "The gap of a halide in r²SCAN+rVV10 is typically 25 to 35% too narrow, by our tests."], "structure": {"cell": {"a": 10.08, "b": 16.279, "c": 9.381, "beta": 115.42}, "sites": [["K", "8j", 0.1026, 0.1611, 0.3197], ["Nb", "4i", 0.3835, 0, 0.1364], ["Nb", "8j", 0.1375, 0.4105, 0.1433], ["Cl", "4g", 0, 0.2878, 0], ["Cl", "4i", 0.172, 0, 0.6632], ["Cl", "4i", 0.237, 0, 0.3023], ["Cl", "8j", 0.0253, 0.3937, 0.3274], ["Cl", "8j", 0.1892, 0.2026, 0.6737], ["Cl", "8j", 0.2002, 0.1068, 0.9915]], "relaxed_in": "r²SCAN+rVV10", "starting_structure": "a calculated one from the Materials Project"}, "values": {"mean_charges_e": {"K": 0.87, "Nb": 1.39, "Cl": -0.66}, "charges_of_unlike_sites_e": {"Cl1": -0.63, "Cl2": -0.63, "Cl3": -0.72, "Cl4": -0.6, "Cl5": -0.74, "Cl6": -0.63}, "mean_basin_volumes_Å3": {"K": 21.4, "Nb": 13.8, "Cl": 29.2}}, "ground_state": {"method": "r²SCAN+rVV10", "program": "our DFT code", "energy_above_hull_meV_per_atom": 0, "magnetic_order": "none"}, "run_times": {"this_property": ["Our DFT code, r²SCAN+rVV10 single point with Bader charges (28 atoms, 4×4×4 k-mesh): 28 s on 16 vCPUs (AMD EPYC)."]}}